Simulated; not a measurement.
{"formula": "Sc5MnPt6", "space_group": "Immm", "property": "magnetic ground state among collinear orders", "method": {"name": "r²SCAN", "program": "dft", "known_error": "On metals of V to Ni other than oxides and halides in our tests, it told rightly whether a magnet has a net moment or is an antiferromagnet in 82 of 96, made strong magnets' net moments 14% too large on average, and gave moments to 13 of 22 that have no magnetic order. Its competing phases and elements may have used any of our builds. Put on one zero, their energies agreed within 0.13 meV per atom in nine of ten, but about one magnetic run in fifty ended in another state."}, "notes": ["The moments are spins alone, and a site's is that within a sphere whose radius is about 0.4 of its atom's shortest bond.", "A label such as Sc1 counts that element's sites, in the structure's order.", "The values with spin–orbit coupling rest on a further run, with no atom moved and the spins started along c. All the others leave it out.", "Plain r²SCAN's moments in the antiferromagnetic metals that we tested were about right where the measured ones are large, but 1 to 2 μB too high where those are about 2 μB or less. Plain r²SCAN also gives moments, small or large, to many metals that have no magnetic order."], "caution": "Some of these results are doubtful; see the notes after them.", "values": {"magnetic_order": "antiferromagnetic", "kind_of_order_is_decided_in_this_method": true, "net_moment_μB_per_formula_unit": 0.0, "site_moments_μB": {"Sc1": [0.04, -0.04], "Mn": [4.3, -4.3]}, "with_spin_orbit": {"sizes_of_spin_moments_μB": {"Mn": 4.3}}, "without_it_on_the_same_k_points": {"sizes_of_spin_moments_μB": {"Mn": 4.31}}, "list_of_orders": [{"order": "the ground state's order (spins opposed in all of the Mn–Mn pairs at 4.61 Å, none at 6.52 Å and half at 7.98 Å)", "energy_meV_per_magnetic_atom": -7.9}, {"order": "spins opposed in none of the Mn–Mn pairs at 4.61 Å, none at 6.52 Å and all at 7.98 Å", "energy_meV_per_magnetic_atom": -6.4}, {"order": "spins opposed in all of the Mn–Mn pairs at 4.61 Å, all at 6.52 Å and half at 7.98 Å", "energy_meV_per_magnetic_atom": -5.9}, {"order": "spins opposed in none of the Mn–Mn pairs at 4.61 Å, all at 6.52 Å and half at 7.98 Å", "energy_meV_per_magnetic_atom": -4.7}, {"order": "parallel spins", "energy_meV_per_magnetic_atom": 0}]}, "structure": {"cell": {"a": 4.602, "b": 6.539, "c": 13.788}, "sites": [["Sc", "2a", 0, 0, 0], ["Sc", "4i", 0, 0, 0.3395], ["Sc", "4j", 0.5, 0, 0.1679], ["Mn", "2d", 0.5, 0, 0.5], ["Pt", "4h", 0, 0.2571, 0.5], ["Pt", "8l", 0, 0.2486, 0.1684]], "relaxed_in": "r²SCAN", "starting_structure": "a calculated one from the Alexandria database"}, "ground_state": {"method": "r²SCAN", "program": "dft", "energy_above_hull_meV_per_atom": 28}, "notes_on_the_results": {"notes": ["By their coarse meshes of k-points, the list's energies can be several meV off.", "Spins are opposed in all of the Mn–Mn pairs at 4.60 Å and in none at 6.54 Å. The spins form alternating (101) layers, 4.4 Å apart.", "This is the lowest state found from five collinear starts. The list's distances and energies, per Mn, are from rougher runs with fewer k-points, on the structure relaxed from parallel spins. With the two compared states relaxed and with the full k-points, this state lies 6.5 meV per Mn below parallel spins."]}}